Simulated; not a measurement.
{"formula": "Ba3Al2Sb4", "space_group": "Pnma", "property": "band gap under pressure", "method": {"name": "r²SCAN+rVV10, from cells of slightly less and more volume with the shape and atoms relaxed, at 0 K", "program": "dft", "known_error": "In our tests of r²SCAN on nine mostly stiff crystals without moments, the gap's dE/d ln V was on average 1.0 eV from the measured one and its dE/dP 7 meV per GPa, though a soft crystal's error per GPa can be many times that."}, "notes": ["The slopes leave out spin–orbit coupling, which can change them.", "The remaining notes are on the crystal's structure and ground state.", "Without spin–orbit coupling, a narrow gap in r²SCAN+rVV10 of a compound of Sb, Te, Hg or Tl can be too wide as well as too narrow.", "With spin–orbit coupling a gap in r²SCAN+rVV10 is usually too narrow, so it needn't be nearer the real one than the gap without."], "caution": "Some of these results are doubtful; see the notes after them.", "values": {"gap_slope_with_pressure_meV_per_GPa": -28.4, "gap_slope_with_log_volume_eV": 0.92, "least_direct_gap_slope_with_log_volume_eV": 1.1, "hydrostatic_bulk_modulus_GPa": 32.5}, "structure": {"cell": {"a": 7.904, "b": 12.442, "c": 12.642}, "sites": [["Ba", "4c", 0.0883, 0.25, 0.2482], ["Ba", "8d", 0.0878, 0.0709, 0.864], ["Al", "8d", 0.061, 0.1284, 0.5399], ["Sb", "4c", 0.3292, 0.25, 0.4722], ["Sb", "4c", 0.4047, 0.25, 0.8153], ["Sb", "8d", 0.1663, 0.5628, 0.6128]], "relaxed_in": "r²SCAN+rVV10", "starting_structure": "a guess, made by putting other elements into another crystal's structure, and relaxing or resizing it with learned potentials"}, "ground_state": {"method": "r²SCAN+rVV10", "program": "dft", "energy_above_hull_meV_per_atom": 3, "band_gap_eV": 0.85, "band_gap_with_spin_orbit_eV": 0.67, "magnetic_order": "none"}, "notes_on_the_results": {"notes": ["With 2% less and more volume (steps of 0.02 in ln V), and the shape and atoms relaxed, the pressure changes by +0.68 and −0.62 GPa, which is a bulk modulus of 32.5 GPa. Each 1% of volume changes a by 0.37%, b by 0.40% and c by 0.23%.", "The r²SCAN+rVV10 gap changes by −20 meV when squeezed and by +17 meV when stretched, so dE/d ln V is 0.92 eV and dE/dP is −28.4 meV per GPa.", "The least direct gap changes by −24 meV when squeezed and by +20 meV when stretched, so its dE/d ln V is 1.10 eV and its dE/dP is −33.7 meV per GPa.", "A slope of under 1 eV in the volume is within the method's error, so even its sign is unsure.", "The remaining notes are on the crystal's structure and ground state.", "The ground state's band edges weren't searched for again with spin–orbit coupling, so its gap with that may be too wide."]}, "run_times": {"this_property": ["r²SCAN+rVV10 relaxation in a fixed cell, 6 runs (36 atoms, 45 k-points): from 45 s to 1.9 min (both of those: 4 steps) on 16 vCPUs (Intel Xeon), summing to 6.8 min.", "r²SCAN+rVV10 single point with band energies, 3 runs (36 atoms, 24 k-points, bands at 10 k-points): 22 to 41 s each on 16 vCPUs (Intel Xeon), summing to 96 s.", "Together these used 2.2 vCPU-hours."]}}